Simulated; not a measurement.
{"title": "The residual resistivity of Al (fcc) with W on sites of Al, 2.9 for each 100 of all its sites", "composition, at.%": {"Al": 97.1, "W": 2.9}, "the perfect crystal": "Al (fcc), Fm-3m (225)", "series": ["The residual resistivity of Al (fcc) with W on sites of Al", "The residual resistivity of Al (fcc) with defects, about 3 for each 100 of all the crystal's sites", "The residual resistivity of metals with W on sites of the host, about 3 for each 100 of all the crystal's sites"], "method": "The Kubo–Greenwood formula, summed by our own script on the levels and velocities of plane-wave PAW DFT in VASP 6.6.1, in r²SCAN, PBEsol and LDA, all on structures that PBEsol relaxed at 400 eV on 2×2×2 k-points. Each method has one self-consistent run on each cell, on 8 other inequivalent k-points, at 400 eV, with a Gaussian smearing of 0.1 eV and the PBE PAW datasets Al and W. The runs have no spin, and no moments were tried. A periodic cell conducts perfectly by itself, so each one's conductivity, as a mean over directions, was summed with an added scattering rate η of 0.1 to 0.5 eV (a Lorentzian's half width), and fitted to 1/(ρ + aη) + cη. The result is the cells' mean ρ, and the extrapolation is our own. The atoms are at rest, so it leaves out phonons, as well as grain boundaries, surfaces, spin–orbit coupling and localisation beyond the cell.", "structures found by": "Three supercells of different shapes each had 208 Al sites. In each, 6 random Al atoms were replaced by W. Each cell was shaken and relaxed on the learned potential PET-MAD, and PBEsol then relaxed its atoms and its cell. The disorder is frozen in, and wasn't annealed. We didn't calculate whether the crystal would hold so much, or would hold it in this form, so a real film may instead have other defects, clusters or a second phase.", "our tests": "We compared about 680 of our results with about 3 defects for each 100 sites, in PBEsol, with the dilute limit by another method and program, which they needn't match exactly. In hosts with ample carriers, about 530 defects with no spin gave a median of 0.99 times that limit, with four fifths between 0.78 and 1.22 times, and all between 0.3 and 2.5. Another 70 weak scatterers, whose limit is under 5 µΩ·cm, gave 0.8 to 2.3 times, and 34 that were run with spin 0.2 to 1.9. In semimetals and other hosts with few carriers, 46 gave 0.1 to 3.3 times. That leaves out the cases that we call unresolved and ten whose guests lay in another place, and no larger amount was compared. The functionals share these errors, so their spread is no bound on them.", "lab check": "This method narrowly passed its lab check on crystals. r²SCAN (or PBEsol, for three with moments) was off by a factor of 1.32 on average, where our limit for passing is 1.35, against the measured residual resistivities of 21 crystals with 2 to 26% of vacancies or solutes. It gave 0.6 to 1.3 times the measured value, but 3.5 times for one nitride whose perfect crystal is unstable. It put in the right order all ten pairs that differ only in amount, and whose measured values differ by over 20%. None had interstitials or exchanged atoms, and none was of NiAl, TiN, Ru, Mo, Rh or Ir.", "results": {"r²SCAN": {"the residual resistivity, in µΩ·cm": 20.8, "the same from each cell alone, µΩ·cm": [20.9, 20.8, 20.8], "the same from η of 0.2 to 0.6 eV, µΩ·cm": 21.9, "the same for the perfect crystal, which should give zero, µΩ·cm": 0.0, "states at the Fermi level, per eV and atom": 0.37, "the perfect crystal's states there": 0.41}, "PBEsol": {"the residual resistivity, in µΩ·cm": 20.0, "the same from each cell alone, µΩ·cm": [20.5, 20.1, 19.5], "the same from η of 0.2 to 0.6 eV, µΩ·cm": 20.9, "the same for the perfect crystal, which should give zero, µΩ·cm": 0.1, "states at the Fermi level, per eV and atom": 0.4, "the perfect crystal's states there": 0.43}, "LDA": {"the residual resistivity, in µΩ·cm": 19.7, "the same from each cell alone, µΩ·cm": [20.3, 19.8, 19.0], "the same from η of 0.2 to 0.6 eV, µΩ·cm": 20.6, "the same for the perfect crystal, which should give zero, µΩ·cm": 0.1, "states at the Fermi level, per eV and atom": 0.4, "the perfect crystal's states there": 0.42}}, "the methods' range, as % of their mean": 5, "the resistivity over the number of defects for each 100 of all the sites, µΩ·cm": {"r²SCAN": 7.2, "PBEsol": 6.9, "LDA": 6.8}, "each element's rough share of the states at the Fermi level within the atoms' spheres, in r²SCAN, %": {"Al": 75, "W": 26}, "the relaxed cells, in PBEsol": {"density, g/cm³": 3.26, "the perfect crystal's density, g/cm³": 2.76, "swelling over the perfect crystal with as many sites, % by volume (unsure by 0.5 points or more)": -1.0, "the largest principal strain of any cell against the perfect crystal, at equal volumes, % (unsure by up to 2 points)": 0.5, "rms move of the atoms from their sites, Å": 0.06, "shortest and typical distance from an atom of the first element to the nearest of the second, Å": {"W–W": [2.72, 4.33], "W–Al": [2.68, 2.74], "Al–Al": [2.67, 2.8]}}, "the first cell": {"vectors, Å": [[4.023, -9.99, 10.01], [3.994, -7.996, -12.005], [14.038, 5.997, 0.02]], "atoms, Å": [["Al", 17.95, -4.02, -10.02], ["Al", 18.02, -5.96, -8.08], ["Al", 18.03, -7.96, -6.03], ["Al", 16.03, -11.97, -3.98], ["Al", 18.03, -9.99, -4.0], ["Al", 20.05, -7.99, -4.0], ["Al", 16.02, -14.08, -2.01], ["Al", 18.01, -12.04, -1.99], ["Al", 20.04, -9.99, -2.0], ["Al", 11.94, -6.03, -9.97], ["Al", 14.03, -4.08, -10.01], ["Al", 15.97, -1.98, -10.02], ["Al", 9.99, -9.97, -8.07], ["Al", 12.02, -8.0, -8.02], ["Al", 14.07, -6.0, -8.04], ["Al", 16.02, -4.05, -8.05], ["Al", 10.0, -11.97, -6.02], ["Al", 12.04, -9.99, -6.03], ["Al", 14.05, -7.97, -6.02], ["Al", 16.04, -6.0, -5.97], ["Al", 17.99, -4.0, -6.01], ["Al", 10.02, -14.0, -3.98], ["Al", 12.03, -11.98, -4.0], ["Al", 14.03, -9.99, -4.0], ["Al", 16.04, -8.0, -3.99], ["Al", 18.05, -6.0, -3.99], ["Al", 10.04, -16.06, -1.99], ["Al", 12.04, -13.97, -2.0], ["Al", 14.06, -12.0, -2.01], ["Al", 16.03, -10.0, -1.98], ["Al", 18.04, -7.99, -1.99], ["Al", 16.04, -12.02, 0.02], ["Al", 18.03, -9.99, 0.01], ["Al", 20.06, -7.99, 0.02], ["Al", 6.04, -8.05, -10.04], ["Al", 7.98, -6.04, -10.06], ["Al", 9.99, -4.04, -10.02], ["Al", 6.01, -9.98, -8.08], ["Al", 8.01, -8.05, -8.02], ["Al", 9.95, -6.03, -8.01], ["Al", 12.04, -4.02, -7.99], ["Al", 14.06, -2.01, -7.98], ["Al", 16.04, 0.0, -8.02], ["Al", 6.02, -11.96, -6.04], ["Al", 8.0, -9.98, -5.97], ["Al", 10.01, -8.02, -6.02], ["Al", 12.02, -6.01, -6.01], ["Al", 14.07, -3.99, -6.0], ["Al", 16.04, -1.95, -5.94], ["Al", 8.0, -11.99, -4.0], ["Al", 10.03, -10.0, -3.99], ["Al", 12.03, -7.99, -4.0], ["Al", 14.03, -5.99, -3.98], ["Al", 16.04, -4.02, -3.99], ["Al", 8.01, -14.01, -2.0], ["Al", 10.02, -11.99, -1.99], ["Al", 12.04, -9.98, -1.99], ["Al", 14.04, -7.99, -1.99], ["Al", 16.04, -6.0, -1.97], ["Al", 18.02, -3.98, -2.0], ["Al", 8.04, -16.02, -0.03], ["Al", 10.04, -14.01, -0.01], ["Al", 12.05, -11.99, 0.01], ["Al", 14.05, -10.01, 0.02], ["Al", 16.05, -7.99, 0.04], ["Al", 18.04, -5.99, 0.04], ["Al", 14.04, -12.01, 2.03], ["Al", 16.05, -10.01, 2.04], ["Al", 18.07, -8.02, 2.05], ["Al", 3.97, -8.01, -8.02], ["Al", 6.03, -6.03, -8.03], ["Al", 7.99, -4.0, -7.99], ["Al", 5.99, -7.99, -6.01], ["Al", 8.01, -5.98, -5.98], ["Al", 10.03, -4.0, -5.99], ["Al", 12.06, -1.98, -5.97], ["Al", 14.09, 0.01, -5.92], ["Al", 6.0, -9.97, -4.0], ["Al", 8.02, -7.98, -3.98], ["Al", 10.04, -5.99, -4.0], ["Al", 12.05, -3.98, -4.0], ["Al", 14.09, -1.93, -3.98], ["Al", 6.02, -11.98, -2.0], ["Al", 8.01, -10.0, -1.98], ["Al", 10.03, -7.99, -2.0], ["Al", 12.04, -5.99, -1.98], ["Al", 14.06, -3.96, -2.0], ["Al", 16.03, -1.94, -2.0], ["Al", 8.02, -11.99, 0.01], ["Al", 10.03, -9.99, 0.02], ["Al", 12.03, -7.99, 0.01], ["Al", 14.04, -5.99, 0.02], ["Al", 16.04, -3.98, 0.03], ["Al", 8.02, -14.04, 2.02], ["Al", 10.01, -12.01, 2.03], ["Al", 12.02, -10.0, 2.01], ["Al", 14.05, -8.0, 2.01], ["Al", 16.06, -6.0, 2.05], ["Al", 18.05, -4.0, 2.05], ["Al", 14.01, -9.98, 4.05], ["Al", 16.07, -8.02, 4.04], ["Al", 18.08, -6.01, 4.07], ["Al", 3.98, -5.99, -5.95], ["Al", 5.97, -4.0, -5.95], ["Al", 8.0, -2.0, -5.97], ["Al", 3.96, -7.96, -4.0], ["Al", 6.03, -5.97, -3.97], ["Al", 8.01, -3.98, -3.97], ["Al", 10.01, -1.97, -3.97], ["Al", 11.97, 0.01, -3.99], ["Al", 14.13, 1.98, -3.97], ["Al", 5.99, -7.97, -2.0], ["Al", 8.02, -5.98, -1.97], ["Al", 10.05, -4.0, -1.99], ["Al", 12.08, -1.96, -2.02], ["Al", 14.1, 0.05, -2.0], ["Al", 6.0, -9.98, 0.0], ["Al", 8.01, -7.99, 0.02], ["Al", 10.02, -6.0, 0.02], ["Al", 12.07, -3.98, -0.01], ["Al", 14.06, -1.94, 0.02], ["Al", 16.08, 0.07, 0.1], ["Al", 6.03, -12.0, 2.02], ["Al", 8.02, -10.0, 2.02], ["Al", 10.01, -7.99, 2.02], ["Al", 12.04, -6.01, 2.01], ["Al", 14.05, -4.0, 2.02], ["Al", 16.05, -1.99, 2.05], ["Al", 8.02, -12.0, 4.02], ["Al", 10.02, -10.0, 4.06], ["Al", 12.01, -8.01, 3.99], ["Al", 14.02, -6.02, 4.04], ["Al", 16.04, -4.01, 4.05], ["Al", 13.97, -8.0, 6.06], ["Al", 16.02, -6.03, 6.03], ["Al", 18.07, -4.0, 6.06], ["Al", 2.03, -4.03, -5.92], ["Al", 3.96, -3.98, -3.93], ["Al", 5.98, -1.97, -3.91], ["Al", 7.98, 0.03, -3.91], ["Al", 3.97, -6.01, -2.03], ["Al", 5.94, -3.94, -1.99], ["Al", 8.07, -2.01, -1.96], ["Al", 10.01, 0.07, -1.99], ["Al", 12.08, 1.97, -2.07], ["Al", 14.0, 3.97, -1.99], ["Al", 3.98, -7.98, -0.01], ["Al", 5.98, -5.95, 0.01], ["Al", 7.99, -3.97, 0.01], ["Al", 10.09, -1.96, 0.0], ["Al", 12.05, 0.06, 0.01], ["Al", 14.07, 2.02, 0.04], ["Al", 6.03, -8.0, 2.02], ["Al", 8.0, -5.97, 2.01], ["Al", 10.04, -4.01, 2.02], ["Al", 12.05, -2.03, 2.0], ["Al", 14.02, 0.07, 2.01], ["Al", 6.05, -10.0, 4.04], ["Al", 8.03, -7.99, 4.03], ["Al", 10.04, -6.02, 4.05], ["Al", 12.04, -4.01, 4.02], ["Al", 14.04, -1.97, 4.0], ["Al", 16.05, 0.06, 3.99], ["Al", 6.07, -11.93, 6.1], ["Al", 8.05, -10.0, 6.07], ["Al", 10.04, -8.03, 6.11], ["Al", 12.01, -6.06, 6.08], ["Al", 14.02, -4.03, 6.04], ["Al", 16.03, -1.98, 6.0], ["Al", 14.0, -6.07, 8.03], ["Al", 16.02, -4.01, 8.01], ["Al", 2.08, -3.96, -2.02], ["Al", 6.0, 0.01, -1.92], ["Al", 4.03, -3.95, -0.01], ["Al", 5.98, -1.96, -0.01], ["Al", 8.05, 0.02, -0.01], ["Al", 10.02, 1.99, -0.01], ["Al", 11.99, 3.91, -0.01], ["Al", 4.03, -6.02, 2.03], ["Al", 5.99, -3.91, 1.98], ["Al", 8.07, -1.97, 1.99], ["Al", 10.07, 0.06, 1.99], ["Al", 4.03, -8.01, 4.04], ["Al", 6.01, -5.96, 4.01], ["Al", 8.03, -3.98, 4.0], ["Al", 10.07, -1.98, 3.98], ["Al", 12.04, 0.05, 3.94], ["Al", 6.05, -8.02, 6.05], ["Al", 8.04, -5.99, 6.03], ["Al", 10.05, -4.02, 6.04], ["Al", 12.04, -1.98, 6.01], ["Al", 6.03, -10.03, 8.08], ["Al", 7.98, -8.01, 8.06], ["Al", 10.06, -6.06, 8.04], ["Al", 2.04, -2.0, 0.02], ["Al", 5.97, 1.91, -0.04], ["Al", 2.12, -3.92, 1.99], ["Al", 5.96, -0.02, 1.93], ["Al", 4.03, -3.93, 3.96], ["Al", 4.02, -6.0, 6.02], ["Al", 4.01, -8.03, 8.02], ["Al", 13.98, 5.94, 0.03], ["W", 16.06, 0.01, -3.95], ["W", 12.02, -8.02, 8.06], ["W", 4.02, -1.93, -1.97], ["W", 12.03, 1.99, 1.96], ["W", 3.97, -0.04, -0.02], ["W", 4.05, -1.96, 2.0]]}, "run_times": ["relaxations with the learned potential PET-MAD, and not DFT, 4 runs (208 atoms): 28 to 49 s each on 4 vCPUs (AMD EPYC, Intel Xeon).", "PBEsol relaxation, in VASP, 4 runs (208 atoms): 243 to 788 s each on 32 vCPUs (AMD EPYC, Intel Xeon).", "r²SCAN single point with optical matrix elements, in VASP, 6 runs (208 atoms): 614 to 1,549 s each on 32 vCPUs (AMD EPYC, Intel Xeon).", "PBEsol single point with optical matrix elements, in VASP, 6 runs (208 atoms): 307 to 931 s each on 32 vCPUs (AMD EPYC, Intel Xeon).", "LDA single point with optical matrix elements, in VASP, 6 runs (208 atoms): 200 to 872 s each on 32 vCPUs (AMD EPYC)."]}